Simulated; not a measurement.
{"film": "amorphous silicon oxycarbide with 9% C and no H", "guest": "Mn", "charge": "0", "method": "Plane-wave PAW DFT in our DFT code, at Γ, in fixed periodic cells with one added atom of the guest. Many starts were proposed by a learned potential, and r²SCAN found every structure here, with a cutoff of 330 eV, coarse grids and a held total spin. Energies are single points at those structures, with a free spin and the program's search for lower electronic states, in r²SCAN, r²SCAN+rVV10 and PBEsol at 570 eV, and in HSE06 and DD-PBE0 at 510 eV. (The cutoffs are smooth, and the program's warnings quote their upper ends, 10% higher.) Another method may prefer another site, spin or path than r²SCAN's. DD-PBE0 is PBE0 with 1/ε∞ of exact exchange, here 0.39. A full shell with a wide gap was tested for a magnetic state only in r²SCAN. There is no spin–orbit coupling, and no thermal or zero-point term. A cell's highest filled and lowest empty Kohn–Sham levels are given where they lie at the guest, shifted for its images, which can put them outside the gap.", "cells": "The film is modelled by 5 periodic cells, with no surface, which were chosen from 12 for a low energy and a wide gap. Each was built from chosen groups, with no dangling bond, by Wooten, Winer and Weaire's bond switching on our own rough springs, at a chosen 2.3 g/cm³, so its chemistry is assumed, and a deposited film has more defects. The learned potential PET-MAD-S 1.6 then relaxed each, with or without a brief anneal, and kept whichever of 50 or more local disturbances lowered it, and r²SCAN+rVV10 relaxed it to zero stress. This record uses 3 of them.", "check_against_measurements": "This film and charge haven't been checked. In the method's main check, which it missed, singly charged ions' barriers in SiO₂ and As₂Se₃ were about a quarter too low. Six looser comparisons were from 56% too low to 31% too high, and four disputed or doubtful measurements were missed by factors of 2 to 9.", "known_errors": "Cells' barriers scatter by a median 21% of their mean. A missed chain leaves a barrier too high, and a missed site too low. Searched twice as hard from another seed, 11 barriers under 2.8 eV moved by a mean of 7% (37% at worst). Higher ones are usually too high: 11 moved by a mean of 12% (39% at worst), mostly downwards. The RPA, at r²SCAN's structures, differed from 113 full shells' barriers by a mean of 4%, and VASP's r²SCAN from 14 barriers by 1%. In cells four times as large, 9 barriers at charge +1 moved by a mean of 1.4%, and 3 other saddles weren't found again. Real films have rarer and deeper traps, and other defects, than a few small cells do.", "film_alone": {"atoms_in_a_cell": {"Si": 42, "C": 10, "O": 64}, "density_g_per_cm3": 2.38, "r²SCAN_permittivity_at_Γ_as_a_median_of_three_cells": {"static": 4.67, "optical": 2.57}, "gap_at_Γ_eV": {"r²SCAN": 5.34, "r²SCAN+rVV10": 5.29, "PBEsol": 4.69, "HSE06": 6.15, "DD-PBE0": 8.11}}, "definitions": "A cell's barrier is the highest top on the lowest chain of hops found that takes the guest from its lowest site to a site at least 10 Å away, and counts from the lowest site. The search, in r²SCAN, pulled the guest from the low sites in many directions, ran elastic bands between some of them, converged the saddles that mattered, and relaxed to both sides of each. The other methods were run only at the first site and r²SCAN's one or two highest tops, so they can miss their own highest. It's that atom's own barrier, with no field and no other defect. The charge is the whole cell's, and the barrier has no correction for its images. The film's strain energy is that of its atoms as they stand, with the guest taken away, over the untouched film. Its lasting change compares the last site with the first, each emptied and relaxed. Two of the film's atoms count as bonded up to 0.33 Å over their covalent radii's sum, unless both are Si, Ge, B or P and they share two or more N, O or C neighbours. A bond is listed as broken or made only if their distance also changes by over 0.5 Å, and a metal's contacts with metals, Si or Ge aren't listed.", "this_charge's_mean_energy_over_the_stablest_at_mid-gap_eV": {"r²SCAN": 0.0, "HSE06": 0.0}, "mean_barrier_eV": {"r²SCAN": 2.46, "r²SCAN+rVV10": 2.42, "PBEsol": 2.38, "HSE06": 2.37, "DD-PBE0": 2.42}, "methods_spread_percent_of_r²SCAN's": 4, "methods_agree_on_the_cells'_order": false, "rates": {"about": "log₁₀ of the rate a second of such a move, from each method's mean barrier, with an assumed prefactor of 10¹³ a second, no field, and the film and the charge unchanged. An error of 0.2 eV is 1.5 powers of ten at 400 °C.", "100 °C": {"r²SCAN": -20.2, "r²SCAN+rVV10": -19.7, "PBEsol": -19.1, "HSE06": -19.0, "DD-PBE0": -19.7, "r²SCAN's_slowest_and_fastest_cells": [-26.1, -8.5]}, "400 °C": {"r²SCAN": -5.4, "r²SCAN+rVV10": -5.1, "PBEsol": -4.8, "HSE06": -4.7, "DD-PBE0": -5.1, "r²SCAN's_slowest_and_fastest_cells": [-8.7, 1.1]}}, "by_cell": {"cell 1": {"search": "11 paths that a learned potential proposed, 666 pulls (34 of them drawing together atoms of the film that had lost a bond) and 27 bands met 138 sites and 47 converged saddles, in 19,959 force calls, of which the last 7,224 gained little or nothing.", "barrier_eV": {"r²SCAN": 2.9, "r²SCAN+rVV10": 2.87, "PBEsol": 2.67, "HSE06": 3.07, "DD-PBE0": 3.26}, "r²SCAN": {"lowest_site": {"film's_bonds_changed": {"broken": {"Si–O": 1}}, "neighbours_Å": "O 1.88, O 2.21, Si 2.46", "guest's_Bader_charge_e": 1.13, "cell's_moment_μB": 5.0, "guest's_Hirshfeld_moment_μB": 4.65, "highest_filled_level": {"over_the_film's_valence_edge_eV": 2.06, "share_on_the_guest": 0.45}, "lowest_empty_level": {"over_the_film's_valence_edge_eV": 4.5, "share_on_the_guest": 0.82}, "film's_strain_energy_eV": 4.4, "atoms_within_3.6_Å_of_the_guest_xyz": "O 1.60 0.66 0.73; O -0.90 1.24 -1.59; Si -1.28 -0.40 2.07; O -2.05 2.17 0.45; Si -1.30 2.73 -0.87; Si 2.30 0.32 2.12; Si -1.76 0.51 -2.81; O 0.09 3.39 -0.38; O -2.87 -0.69 1.86"}, "highest_top": {"distance_from_the_lowest_site_Å": 9.8, "film's_bonds_changed_since_then": {"broken": {"Si–O": 1}, "made": {"Si–O": 1, "Si–Si": 1}}, "neighbours_Å": "O 1.86, O 2.20, O 2.35, O 2.39", "guest's_Bader_charge_e": 1.52, "cell's_moment_μB": 5.0, "guest's_Hirshfeld_moment_μB": 4.63, "lowest_empty_level": {"over_the_film's_valence_edge_eV": 4.14, "share_on_the_guest": 0.88}, "film's_strain_energy_eV": 7.64, "atoms_within_3.6_Å_of_the_guest_xyz": "O -1.13 -0.03 1.47; O 0.56 -0.88 -1.93; O -0.56 -2.29 0.04; O 1.79 -1.59 0.01; Si 0.69 -2.31 -1.08; O -0.50 2.21 -1.38; Si -2.61 -0.58 1.71; O -2.90 0.36 -1.94; Si 0.56 -0.32 -3.47"}, "hops": [{"top_eV": 2.05, "neighbours_at_the_top_Å": "O 2.12", "next_site_eV": 0.22, "neighbours_there_Å": "O 1.89, O 2.40, Si 2.52", "guest_moves_Å": 1.1, "film's_largest_move_Å": 2.3}, {"top_eV": 2.44, "neighbours_at_the_top_Å": "none (the nearest is O at 2.83)", "next_site_eV": 2.23, "neighbours_there_Å": "none (the nearest is O at 2.84)", "guest_moves_Å": 7.4, "film's_largest_move_Å": 1.3, "lesser_sites_passed": 1}, {"top_eV": 2.52, "neighbours_at_the_top_Å": "O 2.09", "next_site_eV": 2.18, "neighbours_there_Å": "O 2.16, O 2.28, O 2.36, Si 2.52, O 2.57", "guest_moves_Å": 2.4, "film's_largest_move_Å": 0.6, "lesser_sites_passed": 1}, {"top_eV": 2.36, "neighbours_at_the_top_Å": "O 2.11, O 2.20, O 2.29, O 2.62", "next_site_eV": 1.73, "neighbours_there_Å": "O 2.08, O 2.19, O 2.23, Si 2.38, C 2.71", "guest_moves_Å": 1.8, "film's_largest_move_Å": 1.3, "lesser_sites_passed": 1}, {"top_eV": 2.88, "neighbours_at_the_top_Å": "O 2.07, O 2.13, Si 2.33, C 2.38, O 2.50", "next_site_eV": 2.41, "neighbours_there_Å": "O 1.89, O 2.17, O 2.28, O 2.32", "guest_moves_Å": 2.7, "film's_largest_move_Å": 1.5, "lesser_sites_passed": 1}, {"top_eV": 2.9, "neighbours_at_the_top_Å": "O 1.86, O 2.20, O 2.35, O 2.39", "next_site_eV": 2.56, "neighbours_there_Å": "O 1.83, O 2.08, O 2.12, O 2.19", "guest_moves_Å": 2.8, "film's_largest_move_Å": 0.6}], "film's_bonds_changed_at_the_end": {"broken": {"Si–O": 1}, "made": {"Si–O": 1, "Si–Si": 1}}, "lasting_change_in_the_film_eV": 0.0}}, "cell 2": {"search": "152 pulls and 12 bands met 45 sites and 15 converged saddles, in 5,608 force calls, of which the last 3,760 gained little or nothing.", "barrier_eV": {"r²SCAN": 1.6, "r²SCAN+rVV10": 1.53, "PBEsol": 1.67, "HSE06": 1.41, "DD-PBE0": 1.36}, "r²SCAN": {"lowest_site": {"film's_bonds_changed": {"broken": {"Si–O": 1}}, "neighbours_Å": "O 1.86, O 2.27, Si 2.46", "guest's_Bader_charge_e": 1.18, "cell's_moment_μB": 5.0, "guest's_Hirshfeld_moment_μB": 4.64, "highest_filled_level": {"over_the_film's_valence_edge_eV": 2.03, "share_on_the_guest": 0.4}, "lowest_empty_level": {"over_the_film's_valence_edge_eV": 4.41, "share_on_the_guest": 0.79}, "film's_strain_energy_eV": 5.0, "atoms_within_3.6_Å_of_the_guest_xyz": "O -1.14 0.65 1.32; O 1.34 1.57 -0.94; Si -0.96 -0.67 -2.16; Si -2.38 1.51 0.81; O 0.60 -0.97 -2.76; O -2.16 2.06 -0.73; Si 0.76 3.14 -1.11; Si 2.44 1.17 -2.16; O -0.09 3.55 0.17; O 3.08 -0.26 -1.82"}, "highest_top": {"distance_from_the_lowest_site_Å": 8.7, "film's_bonds_changed_since_then": {"made": {"Si–O": 1}}, "neighbours_Å": "none (the nearest is O at 2.98)", "guest's_Bader_charge_e": 0.25, "cell's_moment_μB": 5.0, "guest's_Hirshfeld_moment_μB": 4.99, "highest_filled_level": {"over_the_film's_valence_edge_eV": 3.64, "share_on_the_guest": 0.66}, "lowest_empty_level": {"over_the_film's_valence_edge_eV": 5.12, "share_on_the_guest": 0.86}, "film's_strain_energy_eV": 0.04, "atoms_within_3.6_Å_of_the_guest_xyz": "O 1.63 1.50 2.00; O -1.41 1.93 -1.90; O -1.06 -2.11 -2.01; O -0.32 3.13 0.89; Si 1.28 2.88 1.19; O -0.56 -3.30 0.42; O -2.70 -0.28 -2.24"}, "hops": [{"top_eV": 1.6, "neighbours_at_the_top_Å": "none (the nearest is O at 2.98)", "next_site_eV": 1.36, "neighbours_there_Å": "O 2.29, O 2.30, Si 2.54", "guest_moves_Å": 10.6, "film's_largest_move_Å": 2.0, "lesser_sites_passed": 5}], "film's_bonds_changed_at_the_end": {"made": {"Si–O": 1}}, "lasting_change_in_the_film_eV": 0.0}}, "cell 3": {"search": "17 paths that a learned potential proposed, 281 pulls (9 of them drawing together atoms of the film that had lost a bond) and 43 bands met 96 sites and 36 converged saddles, in 12,067 force calls, of which the last 7,112 gained little or nothing.", "barrier_eV": {"r²SCAN": 2.88, "r²SCAN+rVV10": 2.84, "PBEsol": 2.81, "HSE06": 2.64, "DD-PBE0": 2.64}, "r²SCAN": {"lowest_site": {"film's_bonds_changed": {"broken": {"Si–C": 2}}, "neighbours_Å": "C 2.13, O 2.17, C 2.23, O 2.25", "guest's_Bader_charge_e": 1.35, "cell's_moment_μB": 5.0, "guest's_Hirshfeld_moment_μB": 4.54, "highest_filled_level": {"over_the_film's_valence_edge_eV": 2.19, "share_on_the_guest": 0.36}, "lowest_empty_level": {"over_the_film's_valence_edge_eV": 4.38, "share_on_the_guest": 0.82}, "film's_strain_energy_eV": 3.44, "atoms_within_3.6_Å_of_the_guest_xyz": "C 0.23 2.09 0.38; O 1.66 -0.75 1.18; C -2.22 -0.09 -0.24; O -0.66 -2.08 0.53; Si -0.21 1.96 2.15; Si -2.30 -1.76 0.36; O -1.21 1.76 -2.06; Si -2.20 0.43 -1.98; Si -1.04 2.76 -0.75; O 0.60 0.76 2.94; O 1.81 -2.45 -0.89; Si -2.80 1.20 0.96; O -1.77 1.44 2.23; Si 2.21 -2.21 0.66; Si 1.93 -0.14 2.79; Si 1.87 2.84 0.25; O -1.54 -0.77 -2.98"}, "highest_top": {"distance_from_the_lowest_site_Å": 3.2, "film's_bonds_changed_since_then": {"made": {"Si–C": 2}}, "neighbours_Å": "none (the nearest is O at 3.06)", "guest's_Bader_charge_e": 0.28, "cell's_moment_μB": 5.0, "guest's_Hirshfeld_moment_μB": 5.06, "highest_filled_level": {"over_the_film's_valence_edge_eV": 3.63, "share_on_the_guest": 0.62}, "lowest_empty_level": {"over_the_film's_valence_edge_eV": 5.0, "share_on_the_guest": 0.66}, "film's_strain_energy_eV": 0.07, "atoms_within_3.6_Å_of_the_guest_xyz": "O 1.14 2.17 1.83; O 0.25 -2.60 1.66; O -0.22 -0.59 3.08; O -3.23 -0.82 -0.20; O -2.90 1.80 0.62"}, "hops": [{"top_eV": 1.92, "neighbours_at_the_top_Å": "C 2.12, C 2.23, O 2.24, Si 2.79", "next_site_eV": 1.51, "neighbours_there_Å": "C 2.15, C 2.22, Si 2.44, O 2.54", "guest_moves_Å": 0.5, "film's_largest_move_Å": 1.3}, {"top_eV": 2.88, "neighbours_at_the_top_Å": "none (the nearest is O at 3.06)", "next_site_eV": 1.55, "neighbours_there_Å": "O 1.90, O 2.22, Si 2.46", "guest_moves_Å": 10.0, "film's_largest_move_Å": 2.5, "lesser_sites_passed": 5}], "film's_bonds_changed_at_the_end": {"broken": {"Si–O": 1}, "made": {"Si–C": 2}}, "lasting_change_in_the_film_eV": -2.81}}}, "run_times": ["further relaxations at one charge, in r²SCAN at the searches' cutoff, in our DFT code, 3 runs (117 atoms): 131 to 141 s each on one H100.", "a stretch of the search for hops, in r²SCAN at the searches' cutoff, in our DFT code, 6 runs (117 atoms): 753 to 2,070 s each on one H100.", "searches for saddles and their ends with a learned potential, and not DFT, 4 runs (117 atoms): 268 to 574 s each on one shared H100.", "saddles from proposed paths, in r²SCAN at the searches' cutoff, in our DFT code, 2 runs (117 atoms): 374 to 407 s each on one H100.", "bands that could complete a lower chain, in r²SCAN at the searches' cutoff, in our DFT code, 2 runs (117 atoms): 56 to 161 s each on one H100.", "single points in r²SCAN, with the search for lower states, in our DFT code, 8 runs (116 to 117 atoms): 123 to 665 s each on 8 vCPUs (AMD EPYC 9755).", "single points in r²SCAN, then r²SCAN+rVV10, then PBEsol, with the search for lower states, in our DFT code, 7 runs (117 atoms): 175 to 309 s each on 8 vCPUs (AMD EPYC 9755).", "single points in HSE06, then DD-PBE0, with the search for lower states, in our DFT code, 7 runs (117 atoms): 28 to 32 s each on one H100.", "relaxations of the film with the guest taken out, in r²SCAN at the searches' cutoff, in our DFT code, 3 runs (116 atoms): 195 to 376 s each on 4 vCPUs (AMD EPYC 9755)."]}